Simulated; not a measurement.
{"formula": "KNiF3", "space_group": "Pm-3m", "property": "relaxed structure and ground state", "method": {"name": "PBEsol", "program": "dft", "in_general": "The crystal is relaxed with density functional theory in a plane-wave PAW code, using PBEsol, a GGA functional, with spin. DFT starts from a learned potential's guess (PET-MAD or PET-OMat) where that lies near the starting structure, and from the starting structure too where the guess goes far. A few collinear magnetic orders are tried wherever a moment survives, and the relaxation keeps the starting symmetry unless such an order lowers it. All this is at 0 K, for perfectly ordered crystals, without zero-point energy, spin–orbit coupling, a Hubbard U or long-range dispersion forces."}, "values": {"volume_Å3_per_atom": 12.58, "density_g_per_cm3": 4.09, "formation_energy_eV_per_atom": -2.179, "band_gap_eV": 1.31, "least_direct_gap_eV": 1.33, "magnetic_order": "antiferromagnetic", "net_spin_moment_μB_per_formula_unit": 0.0, "largest_atomic_spin_moment_μB": 1.49}, "structure": {"cell": {"a": 3.977}, "sites": [["K", "1a", 0, 0, 0], ["Ni", "1b", 0.5, 0.5, 0.5], ["F", "3c", 0, 0.5, 0.5]], "relaxed_in": "PBEsol", "starting_structure": "a measured one from the Crystallography Open Database", "before_relaxation": {"space_group": "Pm-3m", "cell": {"a": 4}, "sites": [["K", "1a", 0, 0, 0], ["Ni", "1b", 0.5, 0.5, 0.5], ["F", "3c", 0, 0.5, 0.5]]}}, "measured": ["Measured at an unlisted temperature: a = 4.000 Å (Wyckoff, The Structure of Crystals, second edition, 1931; COD 5910032). Cells that old were often given in kX units, and so may be 0.2% too short. The relaxed volume is 1.7% smaller."], "notes_on_the_results": {"notes": ["Relaxed KNiF₃: space group Pm-3m, 5 atoms in the primitive cell, 12.58 Å³ per atom, 4.09 g/cm³", "Neighbours: K has 12 F at 2.81 Å [KF₁₂ cuboctahedron]. Ni has 6 F at 1.99 Å [NiF₆ octahedron]. F has 2 Ni at 1.99 Å (180° apart) and 4 K at 2.81 Å. The shortest K–Ni distance is 3.44 Å, K–K 3.98 Å and Ni–Ni 3.98 Å.", "Formation energy: −2.179 eV per atom, from bcc K (space group Im-3m), ferromagnetic fcc Ni (space group Fm-3m) and F₂ molecules.", "Magnetism: antiferromagnetic, with no net moment. Spins are opposed in all of the Ni–Ni pairs at 3.98 Å and in none at 5.62 Å. The spins form alternating (111) layers, 2.3 Å apart. The pairs that F bridges at over 140° are Ni–F–Ni at 3.98 Å (180°), all opposed. The moments within atomic spheres, whose radii are about 0.4 of each atom's shortest bond and so grow with it, are Ni ±1.49 μB.", "This is the lowest state found from five collinear starts. On the structure relaxed from parallel spins, rougher runs with fewer k-points give the states these energies in meV per Ni, by the share of Ni–Ni pairs that are opposed: this order (all at 4.00 Å), −241; 2/3 at 4.00 Å, −169; 1/3 at 4.00 Å, −88; parallel, 0. With each relaxed and with the full k-points, this state lies 246 meV per Ni below parallel spins. The list leaves out the state without moments, which lies at +282.", "Band gap (PBEsol): 1.31 eV, indirect. The least direct gap is 1.33 eV. That is in the zone of the magnetic cell, which is twice as large as the crystal's primitive cell and folds its bands."]}, "run_times": {"this_calculation": ["PBEsol single point, 9 runs: from 4 s (5 atoms, 128 k-points, spin-polarised) to 8 s (10 atoms, 128 k-points, spin-polarised, light settings) on 4 vCPUs, summing to 51 s.", "PBEsol relaxation, 2 runs (spin-polarised): 5 s (5 atoms, 7×7×7 k-mesh, 5 steps) and 6 s (10 atoms, 4×4×4 k-mesh, 6 steps) on 4 vCPUs (AMD EPYC).", "PBEsol single point with band energies, 2 runs (10 atoms, 7×7×7 k-mesh, spin-polarised): 5 s (bands at 6 k-points) and 7 s (bands at 33 k-points) on 4 vCPUs (AMD EPYC).", "Together these used 4.9 vCPU-minutes."]}}